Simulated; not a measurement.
{"formula": "Bi5O7I", "space_group": "C2/m", "property": "electric field gradients and quadrupole couplings", "method": {"name": "r²SCAN+rVV10", "program": "dft", "known_error": "In our tests on 74 crystals, 83 quadrupole couplings of various elements lay typically 10% from the measured ones, and within 25% four times in five, though small ones can be far off."}, "notes": ["The gradients are for atoms at rest. Vzz is the tensor's principal value of largest size. A coupling is the size of eQVzz/h, for the isotope's tabulated quadrupole moment Q (Stone, IAEA, INDC(NDS)-0833, 2021, and for Bi arXiv:2503.19488). A site's number counts its element's sites in the structure's order. The gradients are calculated with harder PAW data than usual, which can change the gradients at elements other than Bi by about a tenth.", "Spin–orbit coupling is left out, which can move the gradients at and beside Bi and I. In our tests it moved some heavy elements' by next to nothing, and Bi's in Bi₂Se₃ by over half.", "The remaining notes are on the crystal's structure and ground state.", "Without spin–orbit coupling, a wide gap in r²SCAN+rVV10 of an oxide of Bi is typically within about 10% of the measured edge of absorption.", "With spin–orbit coupling a gap in r²SCAN+rVV10 is usually too narrow, so it needn't be nearer the real one than the gap without."], "caution": "Some of these results are doubtful; see the notes after them.", "structure": {"cell": {"a": 18.27, "b": 4.237, "c": 13.215, "beta": 107.83}, "sites": [["Bi", "4i", 0.0271, 0, 0.3598], ["Bi", "4i", 0.0986, 0, 0.1237], ["Bi", "4i", 0.2433, 0, 0.8707], ["Bi", "4i", 0.2952, 0, 0.6334], ["Bi", "4i", 0.3793, 0, 0.4125], ["O", "4i", 0.0914, 0, 0.5222], ["O", "4i", 0.1217, 0, 0.2939], ["O", "4i", 0.1991, 0, 0.7067], ["O", "4i", 0.2135, 0, 0.1205], ["O", "4i", 0.2714, 0, 0.4373], ["O", "4i", 0.3549, 0, 0.8349], ["O", "4i", 0.4352, 0, 0.5907], ["I", "4i", 0.4243, 0, 0.1233]], "relaxed_in": "r²SCAN+rVV10", "starting_structure": "a calculated one from the Materials Project"}, "values": {"sites": {"Bi1": {"Vzz_1e21_V_per_m2": -54.5, "asymmetry": 0.02, "Vzz_axis": "at 29° to its shortest bond (to O)", "isotope": "209Bi", "quadrupole_coupling_size_MHz": 556, "highest_NQR_line_MHz": 92.7}, "Bi2": {"Vzz_1e21_V_per_m2": -52.7, "asymmetry": 0.3, "Vzz_axis": "at 37° to its shortest bond (to O)", "isotope": "209Bi", "quadrupole_coupling_size_MHz": 538, "highest_NQR_line_MHz": 89.0}, "Bi3": {"Vzz_1e21_V_per_m2": -63.4, "asymmetry": 0.05, "Vzz_axis": "at 31° to its shortest bond (to O)", "isotope": "209Bi", "quadrupole_coupling_size_MHz": 647, "highest_NQR_line_MHz": 108}, "Bi4": {"Vzz_1e21_V_per_m2": -30.4, "asymmetry": 0.05, "Vzz_axis": "towards a neighbouring O", "isotope": "209Bi", "quadrupole_coupling_size_MHz": 310, "highest_NQR_line_MHz": 51.6}, "Bi5": {"Vzz_1e21_V_per_m2": -56.8, "asymmetry": 0.04, "Vzz_axis": "at 29° to its shortest bond (to O)", "isotope": "209Bi", "quadrupole_coupling_size_MHz": 579, "highest_NQR_line_MHz": 96.5}, "O1": {"Vzz_1e21_V_per_m2": -4.22, "asymmetry": 0.78, "isotope": "17O", "quadrupole_coupling_size_MHz": 2.61, "highest_NQR_line_MHz": 0.715}, "O2": {"Vzz_1e21_V_per_m2": 5.85, "asymmetry": 0.85, "isotope": "17O", "quadrupole_coupling_size_MHz": 3.62, "highest_NQR_line_MHz": 0.982}, "O3": {"Vzz_1e21_V_per_m2": 6.48, "asymmetry": 0.36, "isotope": "17O", "quadrupole_coupling_size_MHz": 4.01, "highest_NQR_line_MHz": 1.18}, "O4": {"Vzz_1e21_V_per_m2": -6.04, "asymmetry": 0.55, "isotope": "17O", "quadrupole_coupling_size_MHz": 3.74, "highest_NQR_line_MHz": 1.06}, "O5": {"Vzz_1e21_V_per_m2": 4.89, "asymmetry": 0.57, "isotope": "17O", "quadrupole_coupling_size_MHz": 3.03, "highest_NQR_line_MHz": 0.86}, "O6": {"Vzz_1e21_V_per_m2": -3.14, "asymmetry": 0.11, "isotope": "17O", "quadrupole_coupling_size_MHz": 1.95, "highest_NQR_line_MHz": 0.582}, "O7": {"Vzz_1e21_V_per_m2": -3.64, "asymmetry": 0.23, "isotope": "17O", "quadrupole_coupling_size_MHz": 2.26, "highest_NQR_line_MHz": 0.67}, "I": {"Vzz_1e21_V_per_m2": 6.0, "asymmetry": 0.79, "isotope": "127I", "quadrupole_coupling_size_MHz": 99.8, "highest_NQR_line_MHz": 27.4}}}, "ground_state": {"method": "r²SCAN+rVV10", "program": "dft", "energy_above_hull_meV_per_atom": 12, "magnetic_order": "none"}, "notes_on_the_results": {"notes": ["By Löwdin's projections, Bi1's p orbital along the axis of Vzz holds 0.74 electrons, and the two across it 0.55 each on average; Bi3's p orbital along the axis of Vzz holds 0.72 electrons, and the two across it 0.55 each on average; Bi5's p orbital along the axis of Vzz holds 0.71 electrons, and the two across it 0.54 each on average. These counts move charge from anions to cations, so they compare only between sites with like neighbours, and to about 0.03 electron. In our tests an imbalance of under 0.2 electron followed the gradient poorly.", "Where the asymmetry is near 1, Vzz's sign and axis say little.", "The remaining notes are on the crystal's structure and ground state.", "The crystal lies 12 meV per atom above another structure of this formula, a measured one (COD 8104133) in space group Ibca.", "The ground state's band edges weren't searched for again with spin–orbit coupling, so its gap with that may be too wide."]}, "run_times": {"this_property": ["r²SCAN+rVV10 single point with electric field gradients (26 atoms, 96 k-points, 800 eV cutoff): 57 s on 16 vCPUs (AMD EPYC).", "r²SCAN+rVV10 single point (26 atoms, 96 k-points): 27 s on 16 vCPUs (AMD EPYC).", "Together these used 22 vCPU-minutes."]}}